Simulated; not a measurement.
{"formula": "MgMoPoO6", "space_group": "P2_12_12", "property": "refractive index and optical absorption", "method": {"name": "r²SCAN+rVV10 by independent particles, moved to HSE06's gap, without excitons, local fields, phonons or spin–orbit coupling", "program": "dft", "known_error": "In our tests on 54 crystals with direct gaps over 1.2 eV, it missed the refractive index measured below the gap by 3% on average, while Abbe numbers were about a quarter too high, and absorption near the edge was often only half the measured."}, "notes": ["Local fields would lower the index and the absorption most for light polarised perpendicular to its layers. In our tests on four layered semiconductors, that index less the one within the layers was 0.2 to 0.6 too high, so a large birefringence may be half the real one, and a small one many times too small or of the wrong sign. If p, d or f levels of Po form a band edge, spin–orbit coupling mixes them, which can brighten a weak or forbidden transition, though not one that parity forbids, and can shrink the spread between polarisations.", "The onsets share the error of HSE06's gap. In our tests on 35 oxides of early transition metals to which it gave over 4 eV, HSE06's gap was always wider than the measured one, mostly an edge of absorption, by 1.0 eV on average.", "Coordinates of k are in the reciprocal axes of the conventional cell.", "The remaining notes are on the crystal's structure and ground state.", "Nearly all the compounds of Po from which the hull is built are copies of like elements' compounds, so a missing competing phase is likelier than usual.", "In a wide-gap oxide of Ti, V, Nb, Ta, Mo or W, the gap in r²SCAN+rVV10 is typically 0 to 15% below the measured edge of absorption, by our tests."], "caution": "Some of these results are doubtful; see the notes after them.", "values": {"refractive_index_at_long_wavelengths": 2.15, "electronic_permittivity": 4.64, "refractive_index_at_589_nm": 2.22, "refractive_index_at_589_nm_by_polarisation": {"along a": 2.23, "along b": 2.3, "along c": 2.13}, "birefringence_at_long_wavelengths": 0.148, "birefringence_at_589_nm": 0.172, "abbe_number": 23, "onset_of_direct_absorption_at_1_per_μm_eV": 4.35, "onset_above_band_gap_eV": 0.18, "onset_of_direct_absorption_at_10_per_μm_eV": 4.5, "direct_absorption_at_589_nm_per_μm": 0, "efficiency_of_an_ideal_solar_cell_0.5_μm_thick_by_direct_absorption_percent": 0.0}, "structure": {"cell": {"a": 5.075, "b": 5.342, "c": 8.668}, "sites": [["Mg", "2a", 0, 0, 0.0293], ["Mo", "2b", 0, 0.5, 0.6907], ["Po", "2b", 0, 0.5, 0.2623], ["O", "4c", 0.1459, 0.2865, 0.568], ["O", "4c", 0.2333, 0.6791, 0.1103], ["O", "4c", 0.2358, 0.1664, 0.2082]], "relaxed_in": "r²SCAN+rVV10", "starting_structure": "a guess, made by putting other elements into another crystal's structure, with its cell estimated from like compounds, by learned potentials and a fit to DFT's volumes"}, "ground_state": {"method": "r²SCAN+rVV10", "program": "dft", "energy_above_hull_meV_per_atom": 36, "magnetic_order": "none"}, "notes_on_the_results": {"notes": ["Every transition is moved up by 0.93 eV, which makes the least direct gap 4.31 eV, as in HSE06. The band gap in HSE06 is 4.17 eV, and without phonons nothing is absorbed between the two.", "The transition across r²SCAN+rVV10's least direct gap, at a point near k = (0.42, 0.03, 0.5), is weak: its Kane energy 2|p|²/m is 0.01 eV, as a mean over polarisations (0.00 along a, 0.02 along b and 0.02 along c). The first transition at that point whose mean Kane energy is 1 eV or more lies 2.54 eV higher.", "Some polarisation reaches 1 per μm at 4.33 eV, and at 4.43 eV all of them do, a spread of 0.10 eV. By axis, it is first reached at 4.33 eV along a, 4.40 eV along b and 4.43 eV along c.", "Up to 11 eV, the mean ε₂, smoothed by 0.1 eV, has a peak of 7.4 at 8.3 eV.", "Spin–orbit coupling, which is left out, narrows the least direct gap by 0.17 eV, and may move the onsets by as much."]}, "run_times": {"this_property": ["HSE06 single point with band energies (18 atoms, 24 k-points, bands at 8 k-points): 16 s on 16 vCPUs (AMD EPYC).", "r²SCAN+rVV10 single point with independent-particle optics, 2 runs (18 atoms, 72 k-points): 31 s (1 k-point for the optics, 38 empty bands) and 4.5 min (62 empty bands, k·p interpolation between the k-points) on 4 vCPUs (AMD EPYC).", "Together these used 24 vCPU-minutes."]}}